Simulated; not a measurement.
{"material": "W₂B on BP(001)", "family": "metallic compounds on III–V and II–VI semiconductors", "design": {"semiconductor": "BP", "face": "(001)", "contact": "W2B"}, "name": "W₂B on BP(001)", "semiconductor": "BP", "semiconductor_face": "(001)", "contact": "W2B", "contact_structure": "relaxed from COD 1511333", "contact_space_group": "I4/mcm", "spin": "none, so any magnetic order is left out", "terminating_element": null, "segregated_element": null, "method": "Periodic cells of alternating semiconductor and contact, each with two interfaces and its own orientation of the contact, which takes the strain. The learned potential PET-MAD chose each cell's endings and arrangement. Our DFT code then relaxed all but the semiconductor's middle in r²SCAN (PAW, 480 eV). A barrier joins r²SCAN's Fermi level to the bulk's HSE06 band edges through the electrostatic potential in that middle, with spin–orbit coupling in the valence edge. It and the interface energy are means of the cell's two interfaces. The interface energy is against the bulk semiconductor and the strained contact, whose strain energy is the learned potential's, at the chemical potentials given, which are in the middle of any range that is left free, and against the pure element for any added atoms. That with no reservoir has each cell at the potentials that favour it least, of those that the two crystals allow. A relaxation has settled once its forces are under 0.12 eV/Å and the next step promises under 0.03 eV, or once they are under 0.35 eV/Å and two steps have gained under 0.03 eV.", "check_against_measurements": {"summary": "This method failed its comparison with measurements on such contacts. Against 47 published barriers of cleanly laid contacts on III–V crystals, nearly all pure metals and two on an antimony-covered face, it was 0.30 eV off (root mean square), and 0.19 eV too low on average. The difference between two contacts on one crystal was 0.22 eV off, which is worse than the 0.17 eV of predicting none, though the difference between two semiconductors under one metal did beat that. These compounds, the ordered alloys and interface energies are unchecked. So these values are this method's, and aren't known to be a real contact's.", "properties": {}}, "notes": ["with one cell, the barrier is that of the arrangement found, and another search could give a different one", "every interface is clean and at 0 K; the search lets the outer 3 to 4 Å of each crystal mix, which for a reactive metal can take up most or all of the contact, as that may be only 11 Å thick", "the search is short and can miss the lowest arrangement, and the barriers have no image lowering or band bending", "the k-mesh is shifted to leave out the zone's centre, so states at a band's very edge aren't sampled; a negative barrier means that the Fermi level lies in the band, and its size is rough", "VASP supplied the band edges' small steps from the k-mesh to the true extrema, and the spin–orbit shift"], "electron_barrier_eV": 1.23, "hole_barrier_eV": 0.72, "hse06_band_gap_eV": 1.95, "interface_energy_J_per_m2": 2.26, "interface_energy_with_no_reservoir_J_per_m2": 2.52, "values_are": "means over the cells", "cells_without_a_result": 0, "barrier_standard_error_eV": 0.14, "barrier_standard_error_is": "from the 0.14 eV by which such a contact's cells usually scatter", "chemical_potentials_against_the_elements_eV": {"B": -0.4, "P": -0.57, "W": -0.2}, "cells": [{"contact_face": "(101)", "contact_strains_percent": [5.6, -4.4], "area_angstrom2": 61.6, "formula": "B79P60W48", "electron_barrier_eV": 1.23, "hole_barrier_eV": 0.72, "interface_energy_J_per_m2": 2.26, "k_mesh": [4, 4, 1], "largest_force_eV_per_angstrom": 0.186, "relaxation_settled": true, "thickest_mixed_layer_angstrom": 0.0, "contact_atoms": 72, "contact_atoms_over_3.6_angstrom_from_the_semiconductors": 50, "structure_from_the_learned_potential": {"lattice_angstrom": [[-3.205, 6.409, 0.0], [-6.409, -6.409, 0.0], [-0.21, -3.062, 37.003]], "species": ["W", "W", "W", "B", "B", "B", "W", "W", "W", "B", "W", "B", "W", "W", "B", "W", "W", "W", "P", "P", "P", "P", "P", "P", "B", "B", "B", "B", "B", "B", "P", "P", "P", "P", "P", "P", "B", "B", "B", "B", "B", "B", "P", "P", "P", "P", "P", "P", "B", "B", "B", "B", "B", "B", "P", "P", "P", "P", "P", "P", "B", "B", "B", "B", "B", "B", "P", "P", "P", "P", "P", "P", "B", "B", "B", "B", "B", "B", "P", "P", "P", "P", "P", "P", "B", "B", "B", "B", "B", "B", "P", "P", "P", "P", "P", "P", "B", "B", "B", "B", "B", "B", "P", "P", "P", "P", "P", "P", "B", "B", "B", "B", "B", "B", "P", "P", "P", "P", "P", "P", "B", "B", "B", "B", "B", "B", "P", "P", "P", "P", "P", "P", "B", "W", "W", "W", "W", "B", "B", "B", "W", "W", "W", "W", "W", "B", "B", "B", "W", "W", "W", "W", "W", "W", "B", "B", "B", "W", "W", "W", "W", "W", "W", "B", "B", "B", "W", "W", "W", "W", "W", "W", "B", "B", "B", "W", "W", "W", "W", "W", "W", "B", "B", "B", "W", "W", "W"], "cartesian_positions_angstrom": [[-0.968, 1.087, -14.248], [-5.2, 3.249, -14.18], [-6.208, -1.039, -14.153], [-4.381, -2.645, -14.008], [-3.366, 1.73, -13.852], [-8.842, -0.39, -13.803], [-2.159, 3.737, -13.738], [-7.491, 1.508, -13.582], [-3.329, -0.623, -13.522], [-3.72, 2.911, -12.467], [-6.154, -3.287, -12.399], [-6.082, -5.699, -12.373], [-5.056, 1.12, -12.289], [-4.175, 5.17, -12.276], [-5.114, -1.194, -11.918], [-1.99, 1.487, -11.94], [-7.602, -0.868, -11.913], [-3.469, -2.801, -11.85], [-4.624, 3.188, -10.597], [-7.871, -2.985, -10.331], [-4.86, -0.053, -10.222], [-1.544, -0.048, -10.167], [-4.912, -3.787, -10.116], [-8.053, 0.386, -9.964], [-3.153, 3.227, -9.208], [-3.224, -3.222, -9.185], [-3.196, -0.065, -9.123], [-6.392, 0.01, -8.999], [-6.437, -3.232, -9.003], [-0.037, 0.059, -8.947], [-3.187, 1.603, -8.025], [-3.219, -1.645, -7.995], [-3.203, 4.79, -7.967], [-6.338, 1.632, -7.94], [-6.396, -1.615, -7.922], [-6.47, -4.78, -7.83], [-4.816, 4.78, -6.833], [-4.757, 1.631, -6.817], [-8.016, -1.623, -6.808], [-4.794, -1.613, -6.805], [-4.792, -4.784, -6.798], [-1.651, 1.611, -6.768], [-4.796, 3.208, -5.666], [-1.622, -0.015, -5.682], [-1.622, 3.207, -5.649], [-8.004, -0.001, -5.684], [-4.798, -3.2, -5.656], [-4.788, 0.007, -5.689], [-3.205, -0.005, -4.532], [-3.209, 3.213, -4.52], [-0.003, -0.0, -4.547], [-6.411, -3.206, -4.531], [-6.401, -0.0, -4.546], [-3.197, -3.205, -4.53], [-3.205, 1.602, -3.399], [-3.205, 4.807, -3.399], [-6.409, -4.807, -3.399], [-6.409, -1.602, -3.399], [-6.409, 1.602, -3.399], [-3.205, -1.602, -3.399], [-4.807, 4.807, -2.266], [-1.602, 1.602, -2.266], [-8.012, -1.602, -2.266], [-4.807, -4.807, -2.266], [-4.807, -1.602, -2.266], [-4.807, 1.602, -2.266], [-1.602, 0.0, -1.133], [-1.602, 3.205, -1.133], [-8.012, 0.0, -1.133], [-4.807, -3.205, -1.133], [-4.807, 0.0, -1.133], [-4.807, 3.205, -1.133], [-3.205, 3.205, 0.0], [-3.205, 6.409, 0.0], [-6.409, -3.205, 0.0], [-6.409, 0.0, 0.0], [-3.205, -3.205, 0.0], [-3.205, 0.0, 0.0], [-3.205, 4.807, 1.133], [-6.409, -4.807, 1.133], [-6.409, -1.602, 1.133], [-6.409, 1.602, 1.133], [-3.205, -1.602, 1.133], [-3.205, 1.602, 1.133], [-1.602, 1.602, 2.266], [-8.012, -1.602, 2.266], [-4.807, -4.807, 2.266], [-4.807, -1.602, 2.266], [-4.807, 1.602, 2.266], [-1.602, -1.602, 2.266], [-1.602, 3.205, 3.399], [-8.012, 0.0, 3.399], [-4.807, -3.205, 3.399], [-4.807, 0.0, 3.399], [-4.807, 3.205, 3.399], [-1.602, 0.0, 3.399], [-0.005, 0.006, 4.536], [-6.404, -3.197, 4.535], [-6.403, 0.005, 4.538], [-6.414, 3.197, 4.534], [-3.205, -0.006, 4.54], [-3.206, 3.199, 4.526], [-6.401, -4.791, 5.677], [-6.398, -1.594, 5.672], [-6.403, 1.603, 5.684], [-3.214, -1.62, 5.67], [-3.216, 1.602, 5.673], [-3.215, 4.798, 5.65], [-8.021, -1.572, 6.76], [-1.611, 1.621, 6.789], [-4.816, 4.749, 6.787], [-7.998, 1.614, 6.825], [-4.807, 1.592, 6.838], [-4.8, -1.596, 6.835], [-1.616, -0.044, 7.837], [-8.017, -3.13, 7.904], [-8.013, -0.008, 7.936], [-4.784, -3.196, 7.979], [-4.812, 0.006, 8.003], [-4.809, 3.164, 8.017], [-0.052, -0.008, 8.957], [-6.423, -3.183, 9.02], [-3.147, -0.003, 9.044], [-3.178, 3.223, 9.102], [-6.448, -0.004, 9.129], [-6.412, 3.181, 9.197], [-6.778, -4.811, 10.013], [-2.664, 1.59, 10.079], [-3.072, -1.532, 10.258], [-6.348, -1.679, 10.28], [-6.614, 1.535, 10.328], [-3.294, 4.934, 10.332], [-8.064, -1.522, 11.357], [-8.789, 0.759, 11.98], [-3.316, 2.894, 11.987], [-4.608, -1.384, 12.068], [-1.593, -1.016, 12.355], [-1.63, 1.382, 12.519], [-7.023, -0.66, 12.537], [-5.964, 3.52, 12.537], [-5.797, 1.218, 12.572], [-6.876, -3.053, 12.588], [-3.386, 0.595, 13.731], [-4.478, -3.654, 13.776], [-8.771, -1.508, 13.786], [-3.228, -1.714, 13.975], [-2.188, 2.55, 13.987], [-7.532, 0.439, 14.004], [-6.757, -5.36, 14.335], [-4.613, 3.208, 14.345], [-5.737, -1.057, 14.439], [-5.888, 1.27, 15.581], [-1.618, -0.889, 15.551], [-6.975, -3.039, 15.574], [-5.135, -4.513, 15.965], [-4.059, -0.24, 15.953], [-2.991, 4.032, 15.966], [-8.22, -0.414, 16.166], [-3.95, -2.551, 16.159], [-2.876, 1.712, 16.142], [-6.891, -5.273, 17.396], [-5.825, -0.994, 17.402], [-4.756, 3.276, 17.385], [-4.645, 0.969, 17.601], [-3.568, 5.235, 17.58], [-5.713, -3.304, 17.596], [-2.798, -0.531, 17.958], [-8.146, -2.67, 17.977], [-7.084, 1.605, 17.977], [-3.0, 1.78, 19.166], [-8.32, -0.37, 19.2], [-4.046, -2.491, 19.181], [-5.408, 2.409, 19.544], [-1.153, 0.289, 19.564], [-6.476, -1.879, 19.548], [-5.331, 0.105, 19.776], [-4.231, 4.382, 19.748], [-6.364, -4.164, 19.762], [-7.18, 1.692, 20.984], [-2.922, -0.477, 20.961], [-8.232, -2.611, 21.012], [-1.688, 1.479, 21.13], [-7.113, -0.598, 21.295], [-2.811, -2.779, 21.214], [-9.524, -0.013, 21.589], [-5.253, -2.129, 21.599], [-4.177, 2.124, 21.576]]}, "structure_relaxed_in_r2scan": {"lattice_angstrom": [[-3.205, 6.409, 0.0], [-6.409, -6.409, 0.0], [-0.198, -3.006, 36.963]], "species": ["W", "W", "W", "B", "B", "B", "W", "W", "W", "B", "W", "B", "W", "W", "B", "W", "W", "W", "P", "P", "P", "P", "P", "P", "B", "B", "B", "B", "B", "B", "P", "P", "P", "P", "P", "P", "B", "B", "B", "B", "B", "B", "P", "P", "P", "P", "P", "P", "B", "B", "B", "B", "B", "B", "P", "P", "P", "P", "P", "P", "B", "B", "B", "B", "B", "B", "P", "P", "P", "P", "P", "P", "B", "B", "B", "B", "B", "B", "P", "P", "P", "P", "P", "P", "B", "B", "B", "B", "B", "B", "P", "P", "P", "P", "P", "P", "B", "B", "B", "B", "B", "B", "P", "P", "P", "P", "P", "P", "B", "B", "B", "B", "B", "B", "P", "P", "P", "P", "P", "P", "B", "B", "B", "B", "B", "B", "P", "P", "P", "P", "P", "P", "B", "W", "W", "W", "W", "B", "B", "B", "W", "W", "W", "W", "W", "B", "B", "B", "W", "W", "W", "W", "W", "W", "B", "B", "B", "W", "W", "W", "W", "W", "W", "B", "B", "B", "W", "W", "W", "W", "W", "W", "B", "B", "B", "W", "W", "W", "W", "W", "W", "B", "B", "B", "W", "W", "W"], "cartesian_positions_angstrom": [[-0.961, 1.087, -14.251], [-5.173, 3.248, -14.172], [-6.156, -1.052, -14.122], [-4.354, -2.635, -13.957], [-3.326, 1.735, -13.821], [-8.85, -0.38, -13.756], [-2.124, 3.763, -13.722], [-7.465, 1.51, -13.562], [-3.293, -0.632, -13.488], [-3.676, 2.944, -12.426], [-6.114, -3.304, -12.385], [-6.062, -5.693, -12.366], [-5.02, 1.135, -12.303], [-4.156, 5.191, -12.27], [-5.06, -1.155, -11.896], [-1.916, 1.517, -11.926], [-7.561, -0.858, -11.915], [-3.426, -2.776, -11.848], [-4.586, 3.187, -10.616], [-7.884, -2.967, -10.319], [-4.864, -0.086, -10.219], [-1.556, -0.04, -10.15], [-4.908, -3.789, -10.104], [-8.054, 0.377, -9.952], [-3.168, 3.229, -9.204], [-3.257, -3.221, -9.167], [-3.218, -0.076, -9.117], [-6.392, 0.007, -8.99], [-6.452, -3.22, -9.015], [-0.035, 0.05, -8.942], [-3.196, 1.601, -8.024], [-3.231, -1.644, -7.979], [-3.212, 4.79, -7.959], [-6.342, 1.63, -7.932], [-6.4, -1.615, -7.909], [-6.464, -4.78, -7.838], [-4.822, 4.783, -6.829], [-4.764, 1.628, -6.812], [-8.022, -1.627, -6.802], [-4.803, -1.615, -6.792], [-4.794, -4.782, -6.795], [-1.652, 1.609, -6.775], [-4.795, 3.211, -5.666], [-1.623, -0.014, -5.679], [-1.624, 3.203, -5.65], [-8.007, -0.001, -5.682], [-4.799, -3.202, -5.651], [-4.793, 0.004, -5.683], [-3.209, -0.004, -4.532], [-3.211, 3.212, -4.518], [-0.005, 0.0, -4.547], [-6.414, -3.208, -4.53], [-6.404, -0.0, -4.543], [-3.196, -3.205, -4.529], [-3.205, 1.602, -3.399], [-3.205, 4.807, -3.399], [-6.409, -4.807, -3.399], [-6.409, -1.602, -3.399], [-6.409, 1.602, -3.399], [-3.205, -1.602, -3.399], [-4.807, 4.807, -2.266], [-1.602, 1.602, -2.266], [-8.012, -1.602, -2.266], [-4.807, -4.807, -2.266], [-4.807, -1.602, -2.266], [-4.807, 1.602, -2.266], [-1.602, 0.0, -1.133], [-1.602, 3.205, -1.133], [-8.012, 0.0, -1.133], [-4.807, -3.205, -1.133], [-4.807, 0.0, -1.133], [-4.807, 3.205, -1.133], [-3.205, 3.205, 0.0], [-3.205, 6.409, 0.0], [-6.409, -3.205, 0.0], [-6.409, 0.0, 0.0], [-3.205, -3.205, 0.0], [-3.205, 0.0, 0.0], [-3.205, 4.807, 1.133], [-6.409, -4.807, 1.133], [-6.409, -1.602, 1.133], [-6.409, 1.602, 1.133], [-3.205, -1.602, 1.133], [-3.205, 1.602, 1.133], [-1.602, 1.602, 2.266], [-8.012, -1.602, 2.266], [-4.807, -4.807, 2.266], [-4.807, -1.602, 2.266], [-4.807, 1.602, 2.266], [-1.602, -1.602, 2.266], [-1.602, 3.205, 3.399], [-8.012, 0.0, 3.399], [-4.807, -3.205, 3.399], [-4.807, 0.0, 3.399], [-4.807, 3.205, 3.399], [-1.602, 0.0, 3.399], [-0.008, 0.004, 4.537], [-6.403, -3.197, 4.533], [-6.404, 0.004, 4.534], [-6.415, 3.199, 4.534], [-3.206, -0.006, 4.536], [-3.21, 3.196, 4.526], [-6.408, -4.792, 5.675], [-6.402, -1.593, 5.667], [-6.411, 1.601, 5.68], [-3.222, -1.616, 5.668], [-3.219, 1.598, 5.672], [-3.222, 4.794, 5.65], [-8.026, -1.577, 6.749], [-1.615, 1.619, 6.788], [-4.83, 4.749, 6.789], [-8.004, 1.609, 6.822], [-4.817, 1.59, 6.83], [-4.804, -1.596, 6.831], [-1.624, -0.043, 7.846], [-8.022, -3.128, 7.889], [-8.018, -0.02, 7.927], [-4.786, -3.197, 7.971], [-4.818, 0.004, 7.996], [-4.818, 3.16, 8.006], [-0.048, -0.021, 8.964], [-6.431, -3.19, 9.0], [-3.161, 0.009, 9.05], [-3.183, 3.222, 9.086], [-6.451, -0.031, 9.121], [-6.419, 3.17, 9.199], [-6.777, -4.811, 9.992], [-2.685, 1.613, 10.07], [-3.05, -1.526, 10.251], [-6.371, -1.696, 10.266], [-6.637, 1.5, 10.322], [-3.277, 4.947, 10.353], [-8.063, -1.622, 11.373], [-8.767, 0.754, 11.953], [-3.321, 2.907, 12.003], [-4.619, -1.436, 12.07], [-1.568, -1.03, 12.335], [-1.603, 1.33, 12.537], [-6.961, -0.716, 12.552], [-5.808, 3.436, 12.531], [-5.769, 1.172, 12.562], [-6.834, -3.082, 12.616], [-3.361, 0.549, 13.78], [-4.392, -3.686, 13.774], [-8.735, -1.538, 13.766], [-3.166, -1.746, 13.942], [-2.132, 2.499, 13.965], [-7.47, 0.396, 13.97], [-6.694, -5.366, 14.382], [-4.54, 3.173, 14.4], [-5.645, -1.08, 14.47], [-5.897, 1.247, 15.584], [-1.588, -0.903, 15.54], [-6.968, -3.055, 15.57], [-5.116, -4.498, 15.996], [-4.022, -0.234, 16.0], [-2.961, 4.05, 15.997], [-8.176, -0.401, 16.136], [-3.889, -2.55, 16.131], [-2.813, 1.729, 16.12], [-6.839, -5.293, 17.427], [-5.772, -1.027, 17.429], [-4.694, 3.254, 17.412], [-4.557, 0.929, 17.542], [-3.488, 5.212, 17.537], [-5.619, -3.344, 17.529], [-2.705, -0.525, 17.96], [-8.048, -2.657, 17.986], [-6.969, 1.614, 17.996], [-2.988, 1.785, 19.14], [-8.317, -0.355, 19.172], [-4.048, -2.478, 19.164], [-5.389, 2.475, 19.587], [-1.13, 0.344, 19.591], [-6.469, -1.806, 19.621], [-5.268, 0.156, 19.734], [-4.178, 4.432, 19.72], [-6.32, -4.117, 19.721], [-7.134, 1.698, 20.988], [-2.859, -0.461, 20.969], [-8.179, -2.608, 21.042], [-1.616, 1.504, 21.103], [-7.001, -0.622, 21.196], [-2.733, -2.772, 21.157], [-9.433, 0.03, 21.578], [-5.135, -2.093, 21.589], [-4.083, 2.17, 21.559]]}}], "notes_on_the_results": {"notes": ["the search could add or remove atoms at the chemical potentials given, as if from a reservoir, and the interface energy includes what that gained; had the two crystals been their only source, with pure elements left over, the same cells would give 2.52 J/m², or less if those elements reacted in turn"]}, "run_times": ["structure search with the learned potential PET-MAD (187 atoms): 1,352 s on 16 vCPUs (AMD EPYC).", "r²SCAN relaxation in our DFT code (187 atoms): 262 s on 16 vCPUs (AMD EPYC).", "r²SCAN single point in our DFT code (187 atoms): 1,053 s on 16 vCPUs (AMD EPYC)."]}